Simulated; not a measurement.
{"formula": "LiClO4·H2O", "space_group": "C2/c", "property": "phonon spectrum", "method": {"name": "harmonic phonons by finite displacements in r²SCAN", "program": "The DFT code for the forces and phonopy 4.13 for the interpolation, with our own scripts for the force constants and sums", "known_error": "In our tests of r²SCAN on insulators without moments, the highest optical frequency at Γ, without any longitudinal shift, was typically 1.3% from the measured one (91 crystals) and the entropy at 298 K 1.2% (62), with nine in ten within about 6 and 4%, but one soft polar mode was 30% too low."}, "notes": ["The force constants are from frozen waves at 6 distinct wavevectors, on a superlattice that is at least 10 Å across.", "The LO–TO splitting is from Born charges and ε∞ found by perturbation theory with r²SCAN.", "The optical frequencies at Γ are without the shift of the longitudinal modes.", "The sums over the modes are given whether or not the crystal survives to each temperature, and leave out anharmonicity and thermal expansion.", "An instability between the calculated wavevectors could be missed, as could a weak one to a uniform strain.", "The Debye temperature is that of a Debye spectrum with the same mean frequency, and can lie far from the usual one, which rests on the sound waves.", "The dispersion's lines are in the reciprocal axes of the conventional cell, and run from Γ up to the wave that doubles the primitive cell. A point with * is interpolated, which is least sure for the lowest branches, and can make a real mode imaginary. At ζ = 0 the longitudinal modes have their shift for that direction. Only the lowest and the highest modes are listed, and … stands for the rest.", "Wavevectors q are in the reciprocal axes of the conventional cell.", "The remaining notes are on the crystal's structure and ground state.", "The gap in r²SCAN is typically 20 to 30% too narrow, by our tests."], "values": {"has_imaginary_modes": false, "highest_frequency_cm-1": 3707, "optical_frequencies_at_gamma_cm-1": [47, 59, 61, 70, 75, 83, 92, 95, 98, 105, 107, 115, 118, 123, 127, 132, 132, 134, 158, 167, 168, 168, 176, 179, 187, 191, 192, 196, 211, 219, 221, 222, 230, 234, 236, 240, 247, 252, 272, 285, 302, 358, 382, 415, 421, 425, 440, 440, 444, 447, 456, 456, 462, 480, 486, 490, 490, 605, 606, 612, 613, 622, 625, 627, 630, 631, 631, 635, 641, 696, 701, 714, 717, 722, 747, 754, 762, 958, 958, 959, 959, 1088, 1088, 1088, 1091, 1105, 1110, 1128, 1135, 1137, 1162, 1169, 1181, 1608, 1610, 1623, 1624, 3625, 3625, 3632, 3633, 3680, 3682, 3689, 3693], "highest_longitudinal_frequency_at_gamma_cm-1": 3707, "frequencies_at_zone_boundary_cm-1": {"q = (0, 0, 1/2)": [37, 37, 45, 45, 58, 58, 79, 79, 86, 86, 94, 94, 101, 101, 113, 113, 121, 121, 134, 134, 141, 141, 167, 167, 175, 175, 182, 182, 196, 196, 204, 204, 219, 219, 229, 229, 243, 243, 249, 249, 263, 263, 297, 297, 381, 381, 422, 422, 433, 433, 443, 443, 451, 451, 466, 466, 486, 486, 488, 488, 605, 605, 613, 613, 625, 625, 627, 627, 634, 634, 642, 642, 705, 705, 720, 720, 747, 747, 758, 758, 959, 959, 959, 959, 1087, 1087, 1091, 1091, 1120, 1120, 1135, 1135, 1163, 1163, 1179, 1179, 1609, 1609, 1625, 1625, 3625, 3625, 3632, 3632, 3686, 3686, 3693, 3693], "q = (1, 0, 0)": [46, 46, 59, 60, 65, 68, 68, 79, 81, 82, 91, 100, 102, 106, 116, 117, 123, 124, 125, 135, 144, 146, 150, 170, 175, 175, 176, 187, 197, 201, 201, 202, 202, 222, 226, 229, 239, 240, 249, 251, 255, 272, 281, 307, 359, 391, 421, 428, 433, 443, 446, 448, 450, 450, 456, 480, 483, 492, 494, 504, 606, 609, 610, 614, 624, 626, 627, 630, 632, 635, 637, 639, 691, 696, 712, 726, 729, 742, 763, 766, 958, 959, 959, 959, 1086, 1090, 1099, 1100, 1102, 1115, 1130, 1132, 1152, 1173, 1187, 1189, 1614, 1616, 1616, 1620, 3625, 3628, 3629, 3631, 3681, 3682, 3691, 3692], "q = (1, 0, 1/2)": [53, 53, 62, 62, 70, 70, 73, 73, 92, 92, 93, 93, 97, 97, 114, 114, 120, 120, 128, 128, 147, 147, 157, 157, 177, 177, 184, 184, 194, 194, 206, 206, 218, 218, 227, 227, 236, 236, 249, 249, 258, 258, 304, 304, 369, 369, 427, 427, 428, 428, 445, 445, 454, 454, 475, 475, 486, 486, 506, 506, 607, 607, 612, 612, 625, 625, 627, 627, 630, 630, 639, 639, 704, 704, 708, 708, 730, 730, 764, 764, 958, 958, 959, 959, 1086, 1086, 1098, 1098, 1118, 1118, 1127, 1127, 1161, 1161, 1189, 1189, 1615, 1615, 1618, 1618, 3626, 3626, 3630, 3630, 3685, 3685, 3691, 3691], "q = (1/2, 1/2, 0)": [61, 70, 74, 76, 84, 84, 90, 94, 101, 102, 104, 105, 106, 110, 119, 122, 124, 129, 130, 134, 142, 152, 164, 166, 173, 180, 186, 190, 194, 197, 202, 205, 214, 216, 223, 225, 238, 240, 248, 248, 257, 258, 286, 298, 367, 369, 420, 422, 424, 436, 436, 443, 444, 447, 454, 479, 487, 491, 493, 495, 604, 606, 610, 611, 621, 623, 625, 631, 633, 634, 642, 642, 692, 698, 705, 717, 731, 733, 758, 770, 957, 957, 958, 958, 1086, 1086, 1094, 1095, 1123, 1125, 1137, 1141, 1154, 1160, 1164, 1196, 1611, 1622, 1624, 1636, 3626, 3630, 3632, 3635, 3680, 3682, 3689, 3692], "q = (1/2, 1/2, 1/2)": [67, 72, 73, 79, 80, 82, 88, 94, 95, 96, 107, 108, 111, 117, 118, 119, 127, 131, 134, 136, 139, 148, 160, 168, 174, 186, 186, 190, 191, 192, 198, 202, 215, 218, 224, 226, 236, 237, 246, 252, 257, 267, 271, 302, 359, 380, 413, 424, 427, 436, 437, 443, 447, 450, 451, 480, 486, 489, 490, 497, 605, 605, 610, 611, 621, 623, 627, 630, 632, 634, 642, 642, 689, 693, 708, 723, 727, 732, 758, 769, 957, 957, 958, 958, 1082, 1089, 1097, 1099, 1124, 1130, 1134, 1138, 1155, 1159, 1179, 1180, 1612, 1620, 1626, 1635, 3626, 3631, 3631, 3635, 3684, 3685, 3685, 3687]}, "dispersion_cm-1": {"(ζ, 0, 0)": {"ζ = 0": [0, 0, 0, 47, 59, 62, 70, 75, 83, 92, 95, 98, 105, 107, 115, 118, 123, "…", 3633, 3681, 3682, 3689, 3693], "ζ = 1/2*": [33, 34, 49, 54, 60, 64, 69, 73, 83, 87, 90, 100, 101, 106, 113, "…", 3631, 3681, 3682, 3690, 3693], "ζ = 1": [46, 46, 59, 60, 65, 67, 68, 79, 81, 82, 91, 100, 102, 106, 116, "…", 3631, 3681, 3682, 3691, 3692]}, "(0, ζ, 0)": {"ζ = 0": [0, 0, 0, 47, 59, 61, 70, 75, 83, 92, 96, 98, 105, 107, 115, 118, 123, "…", 3634, 3680, 3682, 3689, 3707], "ζ = 1/2*": [60, 71, 74, 80, 81, 88, 88, 92, 98, 100, 103, 107, 109, 113, 117, "…", 3634, 3680, 3682, 3689, 3692], "ζ = 1": [46, 46, 59, 60, 65, 67, 68, 79, 81, 82, 91, 100, 102, 106, 116, "…", 3631, 3681, 3682, 3691, 3692]}, "(0, 0, ζ)": {"ζ = 0": [0, 0, 0, 47, 59, 61, 70, 75, 83, 92, 95, 98, 105, 107, 115, 118, 123, "…", 3634, 3682, 3689, 3693, 3693], "ζ = 1/4*": [21, 24, 41, 46, 54, 58, 68, 78, 88, 91, 94, 101, 103, 103, 108, "…", 3633, 3683, 3688, 3693, 3693], "ζ = 1/2": [37, 37, 45, 45, 58, 58, 79, 79, 86, 86, 94, 94, 101, 101, 113, 113, 121, 121, 134, 134, 141, 141, 167, 167, 175, 175, 182, 182, 196, 196, "…", 1625, 1625, 3625, 3625, 3632, 3632, 3686, 3686, 3693, 3693]}}, "density_of_states": {"bin_width_cm-1": 200, "percent_of_modes": [28, 14, 13, 19, 4, 11, 0, 0, 4, 0, 0, 0, 0, 0, 0, 0, 0, 0, 7]}, "mean_frequency_cm-1": 746, "mean_frequency_by_element_cm-1": {"Li": 302, "H": 1702, "Cl": 657, "O": 470}, "debye_temperature_of_the_mean_frequency_K": 1431, "widest_gap_cm-1": 1989, "branch_groups": [{"branches": 44, "range_cm-1": [0, 321], "kinetic_energy_percent": {"O": 67, "Li": 18}}, {"branches": 2, "range_cm-1": [358, 398], "kinetic_energy_percent": {"Li": 76, "O": 23}}, {"branches": 14, "range_cm-1": [413, 543], "kinetic_energy_percent": {"O": 64, "H": 20, "Li": 16}}, {"branches": 4, "range_cm-1": [603, 614], "kinetic_energy_percent": {"O": 76, "Cl": 22}}, {"branches": 8, "range_cm-1": [620, 644], "kinetic_energy_percent": {"O": 75, "Cl": 18}}, {"branches": 8, "range_cm-1": [689, 771], "kinetic_energy_percent": {"H": 86, "O": 11}}, {"branches": 4, "range_cm-1": [957, 960], "kinetic_energy_percent": {"O": 99}}, {"branches": 12, "range_cm-1": [1082, 1200], "kinetic_energy_percent": {"O": 55, "Cl": 43}}, {"branches": 4, "range_cm-1": [1608, 1636], "kinetic_energy_percent": {"H": 93}}, {"branches": 4, "range_cm-1": [3625, 3635], "kinetic_energy_percent": {"H": 96}}, {"branches": 4, "range_cm-1": [3680, 3707], "kinetic_energy_percent": {"H": 93}}], "zero_point_energy_meV_per_atom": 138.8, "vibrational_free_energy_meV_per_atom": {"50 K": 139, "100 K": 137, "200 K": 128, "298 K": 114, "600 K": 41, "1000 K": -102}, "vibrational_entropy_J_per_K_mol_atoms": {"50 K": 1.6, "100 K": 5.0, "200 K": 11.4, "298 K": 16.7, "600 K": 28.9, "1000 K": 39.5}, "isochoric_heat_capacity_J_per_K_mol_atoms": {"50 K": 3.2, "100 K": 7.0, "200 K": 11.7, "298 K": 14.8, "600 K": 19.6, "1000 K": 21.9}, "isochoric_specific_heat_at_298_K_J_per_g_K": 1.07, "mean_on_site_force_constant_N_per_m": {"Li": 43, "H": 286, "Cl": 1344, "O": 402}, "rms_displacement_along_one_axis_at_298_K_Å": {"Li": 0.155, "H": 0.215, "Cl": 0.118, "O": 0.15}, "rms_displacement_along_one_axis_at_0_K_Å": {"Li": 0.098, "H": 0.155, "Cl": 0.049, "O": 0.072}, "rms_displacement_by_axis_at_298_K_Å": {"Li": {"a": 0.156, "b": 0.16, "c": 0.157}, "H": {"a": 0.214, "b": 0.222, "c": 0.211}, "Cl": {"a": 0.126, "b": 0.114, "c": 0.109}, "O": {"a": 0.161, "b": 0.148, "c": 0.139}}}, "measured": ["Measured on LiClO4(H2O)1 (phase not stated): standard entropy 37.1 cal/(mol K), or 17.2 J/(K·mol of atoms) (298 K).", "Measured on LiClO4(H2O)1 (phase not stated): standard entropy 37.1 cal/(mol K) (298 K).", "Measured on LiClO4(H2O) (phase not stated): standard entropy 155.2 J/(mol K) (298 K)."], "structure": {"cell": {"a": 14.254, "b": 5.308, "c": 10.291, "beta": 111.58}, "sites": [["Li", "4c", 0.25, 0.25, 0], ["Li", "4e", 0, 0.5709, 0.25], ["H", "8f", 0.0986, 0.4515, 0.0168], ["H", "8f", 0.1409, 0.3573, 0.439], ["Cl", "8f", 0.1297, 0.0497, 0.2086], ["O", "8f", 0.0669, 0.1689, 0.6566], ["O", "8f", 0.0697, 0.2767, 0.163], ["O", "8f", 0.1214, 0.4675, 0.9391], ["O", "8f", 0.1707, 0.0454, 0.3604], ["O", "8f", 0.2106, 0.0504, 0.1563]], "relaxed_in": "r²SCAN", "starting_structure": "a calculated one from the Materials Project"}, "ground_state": {"method": "r²SCAN", "program": "dft", "energy_above_hull_meV_per_atom": 34, "magnetic_order": "none"}, "notes_on_the_results": {"notes": ["The zone's boundary is listed only where a wave doubles the cell. The softest mode there has 68% of its kinetic energy on O and 27% on Cl. O moves furthest."]}, "run_times": {"this_property": ["r²SCAN single point, 255 runs: from 8 s (36 atoms, 48 k-points) to 26 s (72 atoms, 24 k-points) on 16 vCPUs (AMD EPYC), summing to 75 min.", "r²SCAN DFPT permittivity and Born charges with their ground state (36 atoms, 30 k-points, further k-points of its own for the field's response): 19 s on 16 vCPUs (AMD EPYC).", "phonopy, phonon spectrum and thermal properties from given force constants (36 atoms): 27 s on 4 vCPUs (AMD EPYC).", "phonopy, phonon density of states from given force constants (36 atoms): 11 s on 4 vCPUs (AMD EPYC).", "phonopy, phonon dispersion from given force constants (36 atoms): 3 s on 4 vCPUs (AMD EPYC).", "Together these used 20 vCPU-hours."]}}